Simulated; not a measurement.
{"property": "binding energies and charge levels of a defect pair", "host": "wurtzite GaN", "formula": "GaN", "space_group": "P6_3mc", "defect": "B on a site of Ga next to Ca on a site of Ga", "symbol": "B_Ga–Ca_Ga", "method": "The defects' values and the gaps are calculated by DFT, and not measured. The main ones are the hybrid HSE06's, with r²SCAN's beside them where those were obtained. The program is the DFT code (and for some runs version 0.2.0), a plane-wave PAW code, at 420 eV, with one mean-value k-point in each supercell. In every functional the cell is held at r²SCAN's lattice, and the host's sites and the distances between them are r²SCAN's. At each charge r²SCAN relaxed many starts in the small cell (sites, bonds made or broken, spins and random moves), and the best of those in the main cell. HSE06 then relaxed the best few at the charges that might be stable, with further starts where a carrier might settle on one atom. Charged cells have Kumagai and Oba's correction (Phys. Rev. B 89, 195205), by our own code, with the static permittivity. Band edges are the perfect crystal's in the same functional, a hybrid's from a coarse mesh plus r²SCAN's change to a fine one, and they aren't shifted to the measured gap. As a check of the size, r²SCAN's lowest structures were relaxed again in the large cell. There is no spin–orbit coupling, dispersion term or vibrational energy. Each run's spin is collinear and fixed. Open shells with no net spin were tried only on dangling bonds in a covalent crystal, or where some moments had turned over by themselves. Holes on separate anions were mostly tried only with parallel spins, so their net spin is undecided.", "known_error": "Against 60 measured levels of pairs, most of them in Si and none a deep one in an oxide, this method's HSE06 missed by 0.09 eV on average and by at most 0.42, so close levels or spins may be in the wrong order, and 14 of the 60 came out metastable or at or beyond a band's edge. Against 18 measured binding energies HSE06 missed by 0.21 eV on average and by at most 0.74, nearly always binding too strongly. Other functionals' values weren't checked against measurements. Levels in wide-gap oxides and nitrides are probably less sure, since they move with the share of exact exchange. The large cell moved about 95% of r²SCAN's levels and bindings by 0.09 eV or less, though it tends to move a layered host's further. Searching 61 defects again, with three times the random moves, found a lower state in HSE06 for 5 of them, by 0.2 to 0.5 eV, and at 7 of 183 stable charges.", "definitions": "The two parts are nearest neighbours of their kinds of site, and an interstitial lies beside its partner or on an atom beside it. A binding energy is the separate parts' energy less the pair's, so it's positive where they attract. At a fixed charge the parts share it in the cheapest way that their counted states allow, which may leave a hole (h⁺) or an electron (e⁻) to the crystal. At a given Fermi level each has its own stable charge, and electrons come and go at that level. A neutral defect is the lowest of its neutral state and its charged ones with their carriers given to the crystal, at the band's edge or self-trapped. Each charge has the lowest sites, shape and spin that were found for it, so a level may join states on unlike sites. Levels are thermodynamic. Stable charges, structures and unlabelled values are HSE06's. A level at or just beyond an edge is of a localised state, and may lie inside the real gap, above all where HSE06's is too narrow. Another functional's values are for the same charges, from its own valence band, and may lie outside its own gap. They're left out where no such state was obtained in it, or its lowest isn't counted. A state isn't counted if a carrier has over 30% of its weight spread on the far half of the atoms, so shallow, hydrogen-like levels are missing, and such a donor or acceptor shows as charged across the gap. Nor is one in which the host breaks down at an extreme charge, by joining its anions with more holes than the parts bring or by further atoms leaving their sites, though most that have a milder charge's shape do count, as do most pairs with v_O at +2. Such states weren't searched in full. A state's energy is its cell's less the perfect cell's, with its electrons exchanged at the valence band's top and no reservoir for its atoms. Its nearest atoms are in Å from its middle. An atom's moment is the spin in its share of the cell, which can be a neighbour's dangling bond's. A small v is a vacancy.", "notes_with_values_in_HSE06_unless_they_name_another_method": ["Some of these results are doubtful; see the notes after them."], "band_gap_eV": {"HSE06": 3.2, "r2SCAN": 2.35}, "binding_energies": {"at_fixed_charge": [{"reaction": "B_Ga(+1) + Ca_Ga(0) → B_Ga–Ca_Ga(+1)", "binding_eV": {"HSE06": 0.93}}, {"reaction": "B_Ga(0) + Ca_Ga(0) → B_Ga–Ca_Ga(0)", "binding_eV": {"HSE06": 0.93, "r2SCAN": 0.78, "r2SCAN_in_the_large_cell": 0.77}}, {"reaction": "B_Ga(0) + Ca_Ga(-1) → B_Ga–Ca_Ga(-1)", "binding_eV": {"HSE06": 0.38, "r2SCAN": 0.4, "r2SCAN_in_the_large_cell": 0.36}}], "by_fermi_level_in_HSE06": [{"fermi_level": "the valence band's top", "reaction": "B_Ga(+1) + Ca_Ga(+1) + e⁻ → B_Ga–Ca_Ga(+1)", "doubt": "Undecided, since in HSE06 it would move by +0.5 eV with the rearranged states that aren't counted.", "binding_eV": {"HSE06": 0.9}}, {"fermi_level": "mid-gap", "reaction": "B_Ga(0) + Ca_Ga(-1) → B_Ga–Ca_Ga(-1)", "binding_eV": {"HSE06": 0.38}}, {"fermi_level": "the conduction band's bottom", "reaction": "B_Ga(0) + Ca_Ga(-1) → B_Ga–Ca_Ga(-1)", "binding_eV": {"HSE06": 0.38}}], "between_neutral_defects_in_HSE06": {"binding_eV": {"HSE06": 0.93}, "with_their_carriers_in_the_crystal": []}, "further_apart_in_r2SCAN": {"charge": -1, "about": "Some pairings beyond nearest neighbours, on the nearest pair's kinds of site, each relaxed once at its spin, with no search. A negative energy means that it's bound more strongly.", "pairings": [{"sites_apart_Å": 4.5, "energy_above_the_nearest_pair_eV": {"r2SCAN": 0.37}}, {"sites_apart_Å": 4.5, "energy_above_the_nearest_pair_eV": {"r2SCAN": 0.39}}, {"sites_apart_Å": 4.5, "energy_above_the_nearest_pair_eV": {"r2SCAN": 0.42}}, {"sites_apart_Å": 4.5, "energy_above_the_nearest_pair_eV": {"r2SCAN": 0.43}}]}}, "stable_charges_in_HSE06": [1, 0, -1], "charge_transition_levels": [{"transition": "(+1/0)", "above_valence_band_eV": {"HSE06": 0.04}, "below_conduction_band_in_HSE06_eV": 3.15}, {"transition": "(0/-1)", "above_valence_band_eV": {"HSE06": 1.05, "r2SCAN": 0.54, "r2SCAN_in_the_large_cell": 0.56}, "below_conduction_band_in_HSE06_eV": 2.15}], "parts_alone": {"B_Ga": {"stable_charges_in_HSE06": [1, 0], "charge_transition_levels": [{"transition": "(+1/0)", "above_valence_band_eV": {"HSE06": 0.04, "r2SCAN": -0.42, "r2SCAN_in_the_large_cell": -0.44}, "below_conduction_band_in_HSE06_eV": 3.15}]}, "Ca_Ga": {"stable_charges_in_HSE06": [1, 0, -1], "charge_transition_levels": [{"transition": "(+1/0)", "above_valence_band_eV": {"HSE06": 0.03}, "below_conduction_band_in_HSE06_eV": 3.17}, {"transition": "(0/-1)", "above_valence_band_eV": {"HSE06": 0.49, "r2SCAN": 0.16, "r2SCAN_in_the_large_cell": 0.16}, "below_conduction_band_in_HSE06_eV": 2.71}]}}, "states": [{"method": "HSE06", "charge": 2, "stable_for_fermi_levels_eV": null, "net_spin_μB": 3, "structure": "One B lies 0.57 Å from a 4-fold site of Ga, with 3 N at 1.48 to 1.55 Å. One Ca lies on a 4-fold site of Ga, with 4 N at 2.18 to 2.29 Å. Those two atoms are 3.31 Å apart. Its largest moments, in μB, are 0.83 on N, 0.75 on N and 0.74 on N.", "energy_eV": {"HSE06": 5596.218}, "of_which_Kumagai_Oba_correction_eV": 0.499}, {"method": "HSE06", "charge": 1, "stable_for_fermi_levels_eV": [0.0, 0.04], "net_spin_μB": 2, "structure": "One B lies 0.65 Å from a 4-fold site of Ga, with 3 N at 1.45 to 1.53 Å. One Ca lies on a 4-fold site of Ga, with 4 N at 2.21 to 2.29 Å. Those two atoms are 3.25 Å apart. Its largest moments, in μB, are 0.85 on N and 0.74 on N.", "energy_eV": {"HSE06": 5595.417}, "of_which_Kumagai_Oba_correction_eV": 0.106, "nearest_atoms": ["B 0.03 -1.18 -1.12", "Ca -0.03 1.18 1.12", "N 0.03 -0.95 0.31", "N 1.37 -1.44 -1.81", "N -1.32 -1.44 -1.81", "N 1.80 2.32 0.64", "N 0.01 1.29 3.38", "N -1.89 2.40 0.59", "Ga -1.55 -3.36 -1.24", "Ga 1.61 -3.36 -1.24", "N 0.03 1.59 -1.92"]}, {"method": "HSE06", "charge": 0, "stable_for_fermi_levels_eV": [0.04, 1.05], "net_spin_μB": 1, "structure": "One B lies 0.66 Å from a 4-fold site of Ga, with 3 N at 1.44 to 1.54 Å. One Ca lies on a 4-fold site of Ga, with 4 N at 2.22 to 2.29 Å. Those two atoms are 3.27 Å apart. Its largest moments, in μB, are 0.84 on N.", "energy_eV": {"HSE06": 5595.46}, "of_which_Kumagai_Oba_correction_eV": 0, "nearest_atoms": ["B 0.00 -1.17 -1.15", "Ca 0.00 1.17 1.15", "N 0.00 -0.96 0.28", "N -1.35 -1.42 -1.84", "N 1.34 -1.42 -1.84", "N -1.80 2.35 0.61", "N 1.80 2.35 0.60", "N -0.01 1.31 3.41", "Ga -1.58 -3.34 -1.26", "Ga 1.58 -3.34 -1.26", "N 0.00 1.61 -1.96"], "next_state_found": {"method": "HSE06", "higher_by_eV": {"HSE06": 0.41}, "net_spin_μB": 1, "structure": "One B lies on a 4-fold site of Ga, with 4 N at 1.61 to 1.66 Å. One Ca lies on a 4-fold site of Ga, with 4 N at 2.20 to 2.31 Å. Those two atoms are 3.19 Å apart. Its largest moments, in μB, are 0.76 on N and 0.11 on N."}}, {"method": "HSE06", "charge": -1, "stable_for_fermi_levels_eV": [1.05, 3.2], "net_spin_μB": 0, "structure": "One B lies 0.57 Å from a 4-fold site of Ga, with 3 N at 1.46 to 1.55 Å. One Ca lies 0.31 Å from a 4-fold site of Ga, with 5 N at 2.22 to 2.90 Å. Those two atoms are 3.15 Å apart.", "energy_eV": {"HSE06": 5596.506}, "of_which_Kumagai_Oba_correction_eV": 0.213, "nearest_atoms": ["B 0.00 -1.12 -1.10", "Ca 0.00 1.12 1.10", "N 0.00 -1.03 0.35", "N -1.35 -1.47 -1.78", "N 1.35 -1.47 -1.78", "N -1.81 2.32 0.65", "N 1.81 2.32 0.65", "N -0.01 1.26 3.42", "N 0.00 1.35 -1.79"], "next_state_found": {"method": "HSE06", "higher_by_eV": {"HSE06": 0.1}, "net_spin_μB": 0, "structure": "One B lies on a 4-fold site of Ga, with 4 N at 1.56 to 1.72 Å. One Ca lies on a 4-fold site of Ga, with 4 N at 2.21 to 2.25 Å. Those two atoms are 3.18 Å apart."}}], "search": {"charges_tried": [-3, -2, -1, 0, 1, 2, 3], "r2SCAN_relaxations_in_the_small_cell": 363, "r2SCAN_relaxations_in_the_main_cell": 35, "HSE06_relaxations": 15}, "host_crystal": {"lattice": "relaxed in r²SCAN", "primitive_cell_Å": ["3.1830 0.0000 0.0000", "-1.5915 2.7566 0.0000", "0.0000 0.0000 5.1833"], "atoms_Å": ["Ga 0.0000 1.8377 0.0001", "Ga 1.5915 0.9189 2.5917", "N 0.0000 1.8377 1.9530", "N 1.5915 0.9189 4.5447"], "static_permittivity_in_r2SCAN_xx_yy_zz": [9.6, 9.6, 10.6], "supercells": {"small": {"atoms": 72, "nearest_image_Å": 9.9}, "main": {"atoms": 156, "nearest_image_Å": 12.6, "matrix": [[3, -1, 1], [-2, -3, 2], [1, -2, -2]], "k_point": [0.23, 0.27, 0.25]}, "large": {"atoms": 312, "nearest_image_Å": 16.4}}}, "notes_on_the_results": {"notes_with_values_in_HSE06_unless_they_name_another_method": ["B_Ga–Ca_Ga(+3) has a state in which atoms of the host have joined or left their sites to take the further holes, which isn't counted. It would lie under the less positive charges for a Fermi level below 0.19 eV."]}, "run_times": ["search of many r²SCAN relaxations, four at a time, in the small cell, 10 runs (72 atoms): 581 to 1,157 s each on 16 vCPUs (AMD EPYC).", "r²SCAN relaxation, in the main cell, 40 runs: 49 to 2,203 s each on 8 vCPUs (AMD EPYC, Intel Xeon).", "HSE06 band edges, in the primitive cell (4 atoms): 11 s on 32 vCPUs (AMD EPYC).", "r²SCAN band edges, in the primitive cell, 2 runs (4 atoms): 6 to 9 s each on 32 vCPUs (AMD EPYC).", "HSE06 relaxation, in the main cell, 15 runs: 6 to 19 s each on one H100.", "HSE06 relaxation, in the main cell: 272 s on 16 vCPUs (AMD EPYC).", "r²SCAN relaxation, in the large cell: 58 s on 32 vCPUs (AMD EPYC).", "r²SCAN relaxation, in the large cell, 3 runs: 6 to 9 s each on one H100."]}